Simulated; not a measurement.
{"formula": "SmPd2Ge2", "space_group": "I4/mmm", "property": "orbital make-up of the electronic states", "method": {"name": "r²SCAN, with Löwdin's projections of the states", "program": "our DFT code", "known_error": "In our tests on 61 crystals, our DFT code and VASP agreed within 0.05 eV on a centre and 1 point on a share nine times in ten, but another choice of orbitals often changes a share by 10 to 60% of itself, and typically moves a centre by 0.1 eV, or by 0.3 for an early metal's d and 0.7 for a metal's p."}, "notes": ["Our DFT code projects the states on free atoms' orbitals, made orthogonal by Löwdin's method, and our own script averages over energy, so counts and shares are approximate.", "A shell's centre is the mean energy of the middle 80% of its filled states, over all its element's atoms, and its marks are the means around their 10% and 90% points. Its count includes its share of the bonds, so a formally empty shell has one too.", "Energies are from the Fermi level, and states are counted down to −12 eV, or −17 for Sm 5d, Ge 4s and Ge 4p. A shell may have gaps between its marks, so its centre is a mean and needn't be a level. Weight in a distant band can pull a mark far out, and the centre too.", "Densities of states are of both spins, and are converged to about 5%, except beside narrow peaks and in dips. Those at the Fermi level are averaged over about 0.1 eV, so beside a steep edge they take in its tail.", "The rest of the states lies in shells that aren't named, such as most elements' outer s, or in no orbital, as between the atoms. Most metals' empty p shells aren't projected on, so their neighbours' counts and shares take in part of that weight.", "The d shell of Sm is wide enough to take in part of the neighbours' states, so its weight in the filled states and at the Fermi level can be too high.", "The remaining notes are on the crystal's structure and ground state.", "Sm is calculated as trivalent, with its 4f electrons held in the core, so their moment and levels are left out. Its PAW file is pslibrary's, regenerated with an added f projector that was set by agreement with VASP."], "caution": "The crystal's structure or ground state is in some doubt; see the notes after the results.", "values": {"filled_shells": {"Sm 5d": {"electrons_per_atom": 2.1, "centre_eV": -2.4, "lower_mark_eV": -7.5, "upper_mark_eV": -0.3}, "Pd 4d": {"electrons_per_atom": 9.3, "centre_eV": -3.5, "lower_mark_eV": -5.1, "upper_mark_eV": -1.7}, "Ge 4s": {"electrons_per_atom": 1.3, "centre_eV": -9.23, "lower_mark_eV": -10.8, "upper_mark_eV": -3.8}, "Ge 4p": {"electrons_per_atom": 2.9, "centre_eV": -3.39, "lower_mark_eV": -6.3, "upper_mark_eV": -0.6}}, "states_at_the_fermi_level_per_eV_per_atom": 0.47, "mean_states_per_eV_per_atom_in_ranges_from_the_fermi_level": {"−1.5 to 0 eV": 0.58, "−0.3 to 0 eV": 0.54, "0 to 0.3 eV": 0.38, "0 to 1.5 eV": 0.32}, "shares_at_the_fermi_level_percent": {"Ge 4p": 30, "Pd 4d": 30, "Sm 5d": 30, "Ge 4s": 4, "the rest": 6}, "states_at_the_fermi_level_per_eV_per_atom_of_its_element": {"Sm 5d": 0.7, "Pd 4d": 0.35, "Ge 4s": 0.049, "Ge 4p": 0.35}}, "structure": {"cell": {"a": 4.276, "c": 10.142}, "sites": [["Sm", "2a", 0, 0, 0], ["Pd", "4d", 0, 0.5, 0.25], ["Ge", "4e", 0, 0, 0.3792]], "relaxed_in": "r²SCAN", "starting_structure": "a calculated one from the Materials Project"}, "ground_state": {"method": "r²SCAN", "program": "our DFT code", "energy_above_hull_meV_per_atom": 0, "magnetic_order_without_4f_moments": "none"}, "notes_on_the_results": {"notes": ["Within 1.5 eV of the Fermi level the density of states, per eV and atom and averaged over about 0.1 eV, is highest (0.89) at −0.45 eV. It stays above half of that from −0.93 to +0.03 eV. Within 1.5 eV of the Fermi level it is lowest (0.20) at the upper end of that range.", "The remaining notes are on the crystal's structure and ground state.", "Learned potentials relaxed some other structures of this formula and put them higher, and DFT didn't calculate them, so one may still be lower."]}, "run_times": {"this_property": ["Our DFT code, r²SCAN single point with density of states (5 atoms, 9×9×9 k-mesh, 17×17×17 k-mesh for the density of states): 30 s on 4 vCPUs (AMD EPYC)."]}}